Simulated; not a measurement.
{"formula": "Sr6ZrO8", "space_group": "Fm-3m", "property": "point defect", "of": {"defect": "N on O's site", "site": ["O", "24e", 0.211, 0, 0]}, "method": {"name": "r²SCAN supercell at one k-point, searched from several starting structures in PBEsol, relaxed in VASP, given its energies by single points in our DFT code, corrected for its size, and set against HSE06's band edges", "program": "VASP 6.6.1 for the supercells' structures, with our DFT code for their energies, our DFT code for the band edges and the permittivity, and pydefect 0.10.1 for the correction", "known_error": "Twenty-four acceptors' levels were 0.26 eV from measured ones on average, and mostly too deep; formation energies were 0.5 eV off for Schottky and Frenkel pairs, nearly all in halides, and a like calculation of neutral oxygen vacancies was 0.8 eV off. All those tests but the oxygen vacancies' had VASP's energies for the supercells, and not our DFT code's. The cells weren't relaxed again in our DFT code, which would usually change the energies only slightly. A capture's relaxation and emission peak are more sensitive to that."}, "notes": ["No charge more positive than +3 was calculated, though it may reach one, so a level may be missing, and the formation energy too high. Each charge's spin was chosen at a k-point that splits degenerate levels, and in PBEsol unless another came close there, so a higher one may be the true one. Only the nearest neighbours are listed, so longer bonds may be left out. HSE06 often makes so wide a gap too narrow, by a few tenths of an eV or, in the widest, by over 2 eV, so levels may lie further from one edge or both than is given, and one just inside the true gap may be missed. The edges' error also passes into the formation energies of charged states, and of those with a shallow or localised carrier.", "The remaining notes are on the crystal's structure and ground state.", "The gap in r²SCAN is typically 20 to 30% too narrow, by our tests."], "structure": {"cell": {"a": 10.145}, "sites": [["Sr", "24d", 0, 0.25, 0.25], ["Zr", "4a", 0, 0, 0], ["O", "8c", 0.25, 0.25, 0.25], ["O", "24e", 0.211, 0, 0]], "relaxed_in": "r²SCAN", "starting_structure": "a calculated one from the Alexandria database"}, "values": {"host_band_gap_eV": 5.3, "stable_charges": [3, 1, 0, -1], "further_charges_may_be_stable": true, "transition_levels": [{"charges": "+3/+1", "above_valence_band_eV": 1.24, "below_conduction_band_eV": 4.06}, {"charges": "+1/0", "above_valence_band_eV": 1.53, "below_conduction_band_eV": 3.77}, {"charges": "0/-1", "above_valence_band_eV": 2.43, "below_conduction_band_eV": 2.87}], "formation_energy_with_fermi_level_at_valence_band_top_eV": {"+3": -1.92, "+2": 0.14, "+1": 0.56, "0": 2.08, "-1": 4.52}, "formation_energy_with_fermi_level_in_mid_gap_eV": 1.87, "growth_for_these_energies": {"favours_the_defect": "most", "chemical_potentials_from_elements_at_0_K_eV": {"N": -1.03, "O": -4.54}, "in_equilibrium_with": ["the phases into which the crystal would decompose, in its place", "N₂ gas at 1000 K and 1 bar", "solid SrO from the Materials Project", "solid SrZrO₃ from the Materials Project", "solid SrZr₄N₆ from Alexandria"]}, "unpaired_electrons": {"+3": 0, "+1": 2, "0": 1, "-1": 0}, "capture_of_a_carrier": {"charge_before": 0, "captures": "electron", "zero_phonon_line_eV": 2.87, "relaxation_energy_eV": 1.1, "mean_phonon_energy_meV": 46, "huang_rhys_factor": 24.1, "classical_barrier_to_nonradiative_capture_eV": 0.71, "emission_peak_if_radiative_eV": 1.77, "emission_width_at_300_K_eV": 0.63}}, "ground_state": {"method": "r²SCAN", "program": "our DFT code", "energy_above_hull_meV_per_atom": 19, "magnetic_order": "none"}, "notes_on_the_results": {"notes": ["Charges from +3 to −1 were calculated, in a supercell of 60 atoms whose images lie 10.1 Å apart. There, at one mean-value k-point, away from Γ, VASP relaxed 21 defect structures with PBEsol, and then, with r²SCAN, the best at each charge that the defect held. A relaxation stops, often at its first step in the second functional, once it is predicted to gain under 4 meV more in the first or 8 meV in the second, and that gain is counted. One that runs out of steps may have up to 50 meV left. The size correction (after Kumagai and Oba) uses a static permittivity of 13.7. Of two sites it is on the one that is lowest at a charge of −1, by 0.25 eV in PBEsol. Its other charges were started only there, and on another site its levels may differ.", "Aligned by the mean electrostatic potential, HSE06's valence-band top lies 0.74 eV below r²SCAN's, and its conduction-band bottom 0.24 eV above r²SCAN's, whose gap is 4.32 eV with the supercell's settings. Unless it is said below, a deep level stays put while those edges move, so its depth changes by that edge's shift.", "The formation energies and levels are from single points in our DFT code with r²SCAN, at the same k-point, on the structures that VASP relaxed: the perfect cell's and the defect's at charges of +3, +2, +1, 0 and −1. The elements' energies are our DFT code's too, as the chemical potentials are. The structures, the spins, the orbitals that decide which states count and the relaxation that follows a capture are VASP's. So are r²SCAN's own gap and band edges above.", "The level (+3/+1) takes more than one electron at once (negative U), and there the charge +2 lies 0.81 eV higher.", "At a charge of −1, it has 1 Zr at 2.03 Å and 4 Sr at 2.55 Å, where O had 1 Zr at 2.14 Å and 4 Sr at 2.57 Å. At a charge of 0, with one unpaired electron and 78% of the atoms' spin on one N, it has 1 Zr at 2.25 Å and 4 Sr at 2.57 to 2.62 Å, where O had 1 Zr at 2.14 Å and 4 Sr at 2.57 Å. At a charge of +1, with two unpaired electrons and 75% of the atoms' spin on one N, it has 1 Zr at 2.38 Å and 4 Sr at 2.65 to 2.71 Å, where O had 1 Zr at 2.14 Å and 4 Sr at 2.57 Å. At a charge of +3, it has 2 O at 1.49 Å, 1 Zr at 2.11 Å and 2 Sr at 2.58 Å, where O had 1 Zr at 2.14 Å and 4 Sr at 2.57 Å (of which 2 Sr are now 3.99 Å away), and lies 1.7 Å off the site.", "These energies put the crystal 19 meV per atom above its competing phases of other formulas, which is within the functional's error, so it is taken as level with them, which narrows the chemical potentials' range or fixes them.", "At a charge of 0 the defect can capture an electron from the conduction-band bottom, which frees 2.87 eV. The atoms then move, by 2.1 amu^½ Å in mass-weighted distance, and give 1.10 eV to phonons, so the emission peaks at 1.77 eV. Of that relaxation, 0.42 eV is the correction for the cell's size, mostly for the ions' polarisation beyond it. The motion and its forces are only those within the cell. By the forces that set off that motion, the phonons' mean energy is 46 meV, and so the Huang–Rhys factor is 24. That makes the band 0.53 eV wide at half its height in the cold, and 0.63 eV at 300 K. The two states' parabolas cross 0.71 eV up, which is the classical barrier to capture without light. Any error in HSE06's gap passes into these energies. Stiff modes rule the phonons' mean energy, so the Huang–Rhys factor is a lower bound. In our tests in GaN, this method's emission peaks were 0.15 to 0.9 eV too low.", "N₂ and O₂ are taken as no richer than at 1000 K and 1 bar, and all else is at 0 K. With the Fermi level less than 0.64 eV above the valence-band top, or less than 0.78 eV below the conduction-band bottom, its energy is below zero, so it would form until it had pushed the Fermi level back."]}, "run_times": {"this_property": ["Our DFT code, r²SCAN single point, 7 runs: from 7 s (15 atoms, 4×4×4 k-mesh) to 3.0 min (60 atoms, 1 k-point, spin-polarised) on 4 vCPUs (Intel Xeon), summing to 10 min.", "Our DFT code, HSE06 single point with band energies (15 atoms, 3×3×3 k-mesh, bands at 1 k-point): 19 s on 16 vCPUs (AMD EPYC).", "Our DFT code, r²SCAN single point with band energies (15 atoms, 4×4×4 k-mesh, bands at 4 k-points): 6 s on 4 vCPUs (Intel Xeon).", "Our DFT code, r²SCAN DFPT Γ-point phonons, permittivity and Born charges with their ground state (15 atoms, 4×4×4 k-mesh, further k-points of its own for the field's response): 73 s on 4 vCPUs (AMD EPYC 9R45).", "pydefect, finite-size charge corrections, 24 runs: 2 to 3 s each on 4 vCPUs, summing to 49 s.", "Its runs, timed or not, include those on the perfect crystal, and any on an element, but not those behind its hull of competing phases."]}}